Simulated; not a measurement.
{"formula": "CaPt5Sb2", "space_group": "Immm", "property": "electric field gradients and quadrupole couplings", "method": {"name": "r²SCAN", "program": "dft", "known_error": "These runs use's own PAW data, which differ from the ground state's."}, "notes": ["The gradients are for atoms at rest. Vzz is the tensor's principal value of largest size. A coupling is the size of eQVzz/h, for the isotope's tabulated quadrupole moment Q (Stone, IAEA, INDC(NDS)-0833, 2021). A site's number counts its element's sites in the structure's order.", "Spin–orbit coupling is left out, which can move the gradients at and beside Pt and Sb. In our tests it moved some heavy elements' by next to nothing, and Bi's in Bi₂Se₃ by over half."], "caution": "Some of these results are doubtful; see the notes after them.", "values": {"sites": {"Ca": {"Vzz_1e21_V_per_m2": 2.5, "asymmetry": 0.24, "isotope": "43Ca", "quadrupole_coupling_size_MHz": 2.47, "highest_NQR_line_MHz": 0.525}, "Pt1": {"Vzz_1e21_V_per_m2": -3.38, "asymmetry": 0.28, "Vzz_axis": "along b"}, "Pt2": {"Vzz_1e21_V_per_m2": -7.19, "asymmetry": 0.49, "Vzz_axis": "at 21° to its shortest bond (to Sb)"}, "Sb": {"Vzz_1e21_V_per_m2": 16.7, "asymmetry": 0.21, "isotope": "121Sb", "quadrupole_coupling_size_MHz": 220, "highest_NQR_line_MHz": 65.3}}}, "structure": {"cell": {"a": 4.055, "b": 7.266, "c": 10.636}, "sites": [["Ca", "2a", 0, 0, 0], ["Pt", "2d", 0.5, 0, 0.5], ["Pt", "8l", 0, 0.1967, 0.3695], ["Sb", "4j", 0.5, 0, 0.2513]], "relaxed_in": "r²SCAN", "starting_structure": "a guess, made by putting other elements into a known structure and scaling its cell"}, "ground_state": {"method": "r²SCAN", "program": "dft", "energy_above_hull_meV_per_atom": 137, "magnetic_order": "none"}, "notes_on_the_results": {"notes": ["By Löwdin's projections in the DFT code, Pt1's d orbitals hold 9.07 electrons, and dxy + dx²−y² − (dxz + dyz)/2 − dz² is −0.19, with z along the axis of Vzz; Pt2's d orbitals hold 9.12 electrons, and dxy + dx²−y² − (dxz + dyz)/2 − dz² is +0.11, with z along the axis of Vzz. These counts move charge from anions to cations, so they compare only between sites with like neighbours, and to about 0.03 electron. A positive imbalance makes Vzz more positive, but uneven p orbitals, which aren't counted, often outweigh it.", "The gradient at Pt1 and Pt2 is what is left of large parts that cancel.", "At Ca and Sb, a coarser mesh of k-points may change the gradient by up to a quarter, or by 0.04 × 10²¹ V/m² where it is small.", "We haven't compared a gradient at Pt1 and Pt2 with measurement, so the known error doesn't cover it."]}, "run_times": {"this_property": ["r²SCAN single point with electric field gradients (8 atoms, 2,560 k-points): 1.7 min on 4 vCPUs (Intel Xeon).", "r²SCAN single point with electric field gradients on a coarser k-mesh as a check (8 atoms, 1,296 k-points): 97 s on 4 vCPUs (Intel Xeon).", "r²SCAN single point (8 atoms, 540 k-points): 22 s on 4 vCPUs (AMD EPYC).", "Together these used 15 vCPU-minutes."]}}